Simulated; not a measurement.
{"formula": "TeSe2O6", "space_group": "R3", "property": "relaxed structure and formation energy", "method": {"name": "r²SCAN+rVV10", "program": "our DFT code", "known_error": "On layered crystals in our tests, it missed measured formation enthalpies by 0.08 eV per atom and volumes by 1.9% on average. Its competing phases and elements may have used any of our builds. Put on one zero, their energies agreed within 0.13 meV per atom in nine of ten, but about one magnetic run in fifty ended in another state."}, "notes": ["The values with spin–orbit coupling rest on a further run, with no atom moved. All the others leave it out. In our tests on six compounds, our DFT code and VASP differed by 0.01 eV per atom on average in the coupling's effect on the formation energy.", "The hull is built from a list of measured and predicted phases of these elements, in the same method. Most of those were relaxed by a learned potential and then loosely by DFT, which in a few left the potential's cell as it was.", "A label such as Se1 counts that element's sites, in the structure's order.", "The gap in r²SCAN+rVV10 is typically 20 to 30% too narrow, by our tests.", "With spin–orbit coupling a gap in r²SCAN+rVV10 is usually too narrow, so it needn't be nearer the real one than the gap without."], "caution": "Some of these results are doubtful; see the notes after them.", "structure": {"cell": {"a": 5.047, "c": 18.81}, "sites": [["Te", "3a", 0, 0, 0], ["Se", "3a", 0, 0, 0.2242], ["Se", "3a", 0, 0, 0.4431], ["O", "9b", 0.0334, 0.6808, 0.9293], ["O", "9b", 0.0342, 0.3524, 0.0712]], "relaxed_in": "r²SCAN+rVV10", "before_relaxation": {"source": "a calculated one from the Alexandria database", "space_group": "R3", "cell": {"a": 5.211, "c": 20.043}, "sites": [["Te", "3a", 0, 0, 0], ["Se", "3a", 0, 0, 0.2309], ["Se", "3a", 0, 0, 0.4365], ["O", "9b", 0.0435, 0.6949, 0.9328], ["O", "9b", 0.0457, 0.3469, 0.0681]]}}, "values": {"formation_energy_eV_per_atom": -0.771, "energy_above_hull_meV_per_atom": 113, "cohesive_energy_eV_per_atom": 3.55, "band_gap_eV": 1.61, "gap_is_direct": false, "least_direct_gap_eV": 1.62, "density_g_per_cm3": 4.58, "volume_Å3_per_atom": 15.37, "magnetic_order": "none", "formation_energy_with_spin_orbit_eV_per_atom": -0.761, "band_gap_with_spin_orbit_eV": 1.33, "least_direct_gap_with_spin_orbit_eV": 1.34, "dimensions_of_bonding": 2, "is_polar": true, "nearest_neighbours_Å": {"Se–O": 1.71, "Te–O": 2.16}, "neighbours": {"Te": "6 O at 2.16 Å [TeO₆ octahedron, angles 86 to 100°]", "Se1": "3 O at 1.71 Å [SeO₃ trigonal pyramid]", "Se2": "3 O at 1.71 Å [SeO₃ trigonal pyramid]", "O1": "1 Se at 1.71 Å and 1 Te at 2.16 Å (Se–O–Te 134°)", "O2": "1 Se at 1.71 Å and 1 Te at 2.16 Å (Se–O–Te 134°)"}, "lowest_mixture_of_other_formulas": [{"formula": "TeSeO4", "space_group": "Ima2", "share_of_atoms": 0.667, "formation_energy_eV_per_atom": -0.95, "structure_is_from": "the Materials Project"}, {"formula": "SeO2", "space_group": "P4_2/mbc", "share_of_atoms": 0.333, "formation_energy_eV_per_atom": -0.753, "structure_is_from": "the Materials Project"}], "energy_above_that_mixture_meV_per_atom": 113}, "notes_on_the_results": {"notes": ["A learned potential took the relaxation's first steps, and DFT finished it. Its relaxation looked for no distortion of lower symmetry, except any that an order of spins or orbitals brings. A separate calculation of its harmonic phonons, in the same method, gave an imaginary mode. That may mean that the crystal would distort at 0 K. These values are for the structure as given.", "Through its 6 O, Te shares corners with 6 Se. Through its 3 O, each Se shares corners with 3 Te.", "The strongest bonds, judged by their lengths, form layers, and the shortest contact between those is Se–O at 3.34 Å.", "The formation energy is relative to trigonal Te, trigonal Se and O₂ molecules.", "Another structure of this formula, one from OQMD in space group P2_1/c, whose strongest bonds, judged by their lengths, form a three-dimensional network, lies 34 meV per atom below the crystal. That structure has a formation energy of −0.805 eV per atom and 15.8 Å³ per atom, and is listed with 18 atoms in its primitive cell. On its own mesh of k-points, that structure's gap is 2.2 eV in r²SCAN+rVV10.", "No moments survive from a start with parallel spins.", "The band gap is indirect, from Γ to a point near k = (0, 0, 0.27). At their nearest, the two edges' k-points lie 0.09 Å⁻¹ apart. The least direct gap lies at a point near k = (0, 0, 0.14). Here k is in the reciprocal axes of the conventional cell."]}, "run_times": {"relaxation_and_ground_state": ["The learned potential PET-MAD, first guess at the structure, which DFT may not use (9 atoms): 15 s on 4 vCPUs (AMD EPYC).", "Our DFT code, r²SCAN+rVV10 single point, 2 runs (9 atoms): 6 s (50 k-points) and 11 s (81 k-points, spin-polarised) on 4 vCPUs (AMD EPYC).", "Our DFT code, r²SCAN+rVV10 relaxation (9 atoms, 81 k-points, 8 steps): 15 s on 4 vCPUs (AMD EPYC).", "Our DFT code, r²SCAN+rVV10 relaxation (9 atoms, 320 k-points, 2 steps): 7 s on 16 vCPUs (AMD EPYC).", "Our DFT code, r²SCAN+rVV10 single point with band energies, 3 runs (9 atoms, 81 k-points): from 7 s (bands at 7 k-points) to 17 s (bands at 90 k-points) on 4 vCPUs (AMD EPYC), summing to 34 s.", "Our DFT code, r²SCAN+rVV10+SOC single point with band energies, 2 runs (9 atoms, 50 k-points): 7 s (bands at 10 k-points) and 8 s (with a search for the band edges over many further k-points) on 16 vCPUs (AMD EPYC).", "Together these used 11 vCPU-minutes."]}}